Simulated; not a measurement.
{"formula": "Mg2HgZnS4", "space_group": "I-42m", "property": "second-order optical susceptibility", "method": {"name": "r²SCAN perturbation theory to third order, for the electrons at low frequency with the ions held", "program": "The DFT code, with our own scripts for the figures over directions", "known_error": "In our tests on 17 crystals with gaps over 1.5 eV in r²SCAN, a main entry was typically 15% from the one measured with infrared light and at worst 3 times it, in NaNO₂, and small entries were far rougher."}, "notes": ["The response has local fields but no excitons, and keeps r²SCAN's own gap, which is about 2.2 eV on its k-mesh, though a mesh can miss the band edges.", "d is half of χ⁽²⁾, in Voigt's notation with x, y and z along a, b and c. Symmetry, and Kleinman's at low frequency, gives the entries that aren't listed, and all change sign in the inverted crystal.", "A powder's d is Kurtz and Perry's root mean square over orientations, which ignores phase matching. The largest d is a size, without its sign.", "Miller's ratio is the powder's d over the cube of the mean linear susceptibility.", "A direction in square brackets is a lattice vector's.", "The tests that give the known error had no compound of Hg.", "The values leave out spin–orbit coupling.", "The remaining notes are on the crystal's structure and ground state.", "The gap in r²SCAN is typically 20 to 30% too narrow, by our tests."], "values": {"powder_d_pm_per_V": 9.17, "largest_d_with_pump_and_harmonic_polarised_alike_pm_per_V": 12.5, "light_polarised_for_that_d": "along [221]", "d_pm_per_V": {"d14": -10.9}, "refractive_indices_for_light_polarised": {"across c": 2.28, "along c": 2.202}, "miller_ratio_pm_per_V": 0.135}, "structure": {"cell": {"a": 5.691, "c": 11.155}, "sites": [["Mg", "4d", 0, 0.5, 0.25], ["Hg", "2a", 0, 0, 0], ["Zn", "2b", 0, 0, 0.5], ["S", "8i", 0.2326, 0.2326, 0.374]], "relaxed_in": "r²SCAN", "starting_structure": "a calculated one from the Alexandria database"}, "ground_state": {"method": "r²SCAN", "program": "dft", "energy_above_hull_meV_per_atom": 29, "magnetic_order": "none"}, "run_times": {"this_property": ["r²SCAN DFPT Raman tensors and χ⁽²⁾ with their ground state (8 atoms, 4×4×4 k-mesh, 6×6×6 k-mesh for the density and further k-points of its own for the field's response): 1.9 min on 16 vCPUs (AMD EPYC)."]}}